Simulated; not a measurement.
{"subject": "A step of wet etching: the Si–O bond of Si(NH₂)₂(OH)–OSiH₃, attacked in water by HF₂⁻, with 3 further water molecules", "context": "The cluster is a free molecule that stands for one site of silicon oxynitride, with no lattice to hold it. The etchant is met in buffered and dilute HF. Clusters and etchants are crossed systematically, so this needn't be a workable etch, and one step's rate isn't a film's etch rate.", "cluster_smiles": "N[Si:1](N)(O)[O:2][SiH3]", "etchant_smiles": "[F-:3].F", "numbered_atoms": "1 is the centre, 2 leaves it, and 3 or an atom like it attacks. Protons on N, O, S and halogens are free to move, so the names are of the starting forms.", "total_charge": -1, "method": {"search": "A learned potential (OrbMol-v2), with a correction for the solvent that we fitted to DFT, searched at random for the complexes, intermediates and saddles, with protons passing directly or by way of the other molecules. It kept only paths on which the named etchant breaks the named bond, though a water may bind the centre too, and which leave the cluster's other bonds whole. So an attack by another of the molecules, on another bond or on a capping group may be faster. Most of that search ran on a quicker network that we taught to copy the potential, which then refined the lowest. All structures are closed shells, so no path by way of radicals, or of the solid's own electrons and holes, was searched.", "structures_and_vibrations": "B3LYP-D4 in PySCF, in a C-PCM continuum of water with SMD's radii (but at least 2 Å for metals), then converged the lowest candidates, followed each saddle downhill to both its ends by relaxations in short steps, and gave the vibrations, by differences of its forces. Its basis is def2-SVP on H to F, and def2-TZVP on heavier atoms without the main groups' f functions, with diffuse functions on N, chalcogens and halogens. Every structure, vibration and energy here is from DFT or beyond. ", "energies": "Final energies are single points by PySCF, in the def2-TZVPD basis with density fitting, in SMD's continuum of water at 25 °C, with SMD18's radii for Br and I and at least 2 Å for each metal. Elements past Kr have def2's scalar-relativistic core potentials, and there is no other relativity, no spin–orbit coupling and no counterpoise correction. The second continuum is C-PCM, with 1.2 times the van der Waals radii (1.32 Å for H, and at least 2.4 Å for metals) and no surface tensions. The values in a vacuum are on the same structures. There most ions with two or more negative charges don't bind their last electrons, which only the basis holds in. CCSD(T) is a composite estimate of its basis limit in a vacuum, with ωB97M-V's solvation energy added: Hartree–Fock in quadruple zeta, MP2's correlation extrapolated from triple and quadruple zeta (both by PySCF), and Psi4's DLPNO-CCSD(T) less its local MP2 in triple zeta, with its normal cut-offs, but for a tight one on pairs and looser ones on triples. The bases are jun-cc-pV(n+d)Z for H, B to F and Al to Cl, cc-pwCVnZ for the d block, and aug-cc-pwCVnZ less its highest diffuse shell for the heavier p block, with core potentials from Cu on. The d block's outer cores and the heavier p block's d shells are correlated, and other cores are frozen. On 14 small reactions of ours, the local approximation was 0.014 eV (0.6% of their mean size) from canonical CCSD(T) on average, and at most 0.04 eV (3%), and bound every complex a little too weakly.", "charges_and_bond_orders": "Charges, Wiberg's bond orders (both in intrinsic atomic orbitals) and frontier levels are ωB97M-V's in SMD. Atoms are numbered by their lines in that point's own structure, and angles are in degrees.", "free_energies": "A free energy adds to each method's energy the zero-point and thermal terms of a rigid rotor and harmonic oscillator, with Grimme's free-rotor entropy for soft modes, at 1 mol/L. Each state is the lowest arrangement that was found for it, with no symmetry number or entropy of conformers, so values are for one bond. Changes of conformer and of hydrogen bonds, the moves of protons away from an intermediate's centre or within the reactants' and products' complexes, and a metal's uptake of water are all taken to be fast.", "barriers_and_rates": "The barrier is the largest rise in free energy along the path, from the separate reactants, their complex, or any intermediate that is reached before that rise's top. B3LYP-D4, with estimated thermal terms, judges which minima off the path are so reached. But where such a minimum seemed deep enough to raise the barrier, and its way in lay within about 30 kJ/mol of that top, ωB97M-V at 25 °C settles it for all methods. Every method's barrier is along the path that is lowest by ωB97M-V, which needn't be its own lowest. Rates are Eyring's, with no tunnelling or recrossing. The continuum is that of pure water at 25 °C at every temperature, which is a rough stand-in for a hot or concentrated bath, and its own entropy is counted in the energy. Bringing molecules together costs a gas's entropy here, so a barrier from the separate reactants probably grows too fast with temperature, by roughly 15 kJ/mol in 100 K, and these rates give no reliable activation energy."}, "known_errors": "These calculations missed their check against measurements, in every method. On 31 measured rates of molecules in water, ωB97M-V's barriers are 13 kJ/mol (17%) off on average, which is over a hundredfold in rate. It orders 49 of 53 clearly different pairs of molecules' rates rightly, but its differences are about as far off as the measured ones are large. Against 19 etch rates of Si, Ge and their compounds, each taken as one site's barrier, it's 27 kJ/mol (30%) off, and orders only 16 of 21 clear pairs rightly, so it doesn't predict selectivities. Its 22 activation energies are 30 kJ/mol (51%) too low on average. No molecule tested an oxidation, fluoride's attack on Si, or any bond of Si or Ge but Si–O, and nothing tested HfO₂, ZrO₂, a low-k film or any III–V compound but AlN. For Si–O bonds, ωB97M-V's barriers are 13 kJ/mol (19%) too high on average for four methylsiloxanes with H₃O⁺ and OH⁻, but 30 (30%) too low against six etch rates of silica. In our own tests, three new searches in place of the one, with an earlier and less thorough way of following them up, moved 102 barriers by 4 kJ/mol (6%) on average, 13 of them by over 10, and by at most 26. Converging and vibrating the structures again in a triple-zeta basis on every atom moved 21 smaller cases' barriers by 1.2 kJ/mol (1.4%) on average, and by at most 4. The forces leave out the grid's response. Adding it, on a finer grid, moved 34 structures' free energies by 0.3 kJ/mol on average (0.4% of a typical barrier), and by at most 3.", "separate_reactants": {"about": "The zero of every level is the cluster alone at 1 mol/L, and the etchant together with its waters at 1 mol/L, each in the continuum. The etchant's waters are arranged as in a further search, for forms with fewer hydrogen bonds, whose softer vibrations lower the free energy. ", "cluster": {"centre": "Si2", "centre's_charge": 1.85, "centre's_neighbours": [{"atoms": "Si2–O5", "group": "O(Si), which leaves", "length_ang": 1.643, "bond_order": 0.69, "charge": -1.02, "hydrogen_bonds_accepted": 0}, {"atoms": "Si2–N1", "group": "NH₂", "length_ang": 1.702, "bond_order": 0.82, "charge": -1.06, "hydrogen_bonds_accepted": 0, "angle_from_the_leaving_atom": 107}, {"atoms": "Si2–N3", "group": "NH₂", "length_ang": 1.7, "bond_order": 0.83, "charge": -1.06, "hydrogen_bonds_accepted": 0, "angle_from_the_leaving_atom": 117}, {"atoms": "Si2–O4", "group": "OH", "length_ang": 1.658, "bond_order": 0.72, "charge": -0.92, "hydrogen_bonds_accepted": 0, "angle_from_the_leaving_atom": 101}], "highest_filled_eV": -9.888, "lowest_empty_eV": 0.752}, "etchant_with_its_waters": {"molecules": "HF₂⁻ + 3 H₂O", "highest_filled_eV": -11.33, "imaginary_modes_counted_as_real_per_cm": ["52i"]}}, "mechanism": "associative: the centre takes a new group, and the bond breaks afterwards", "lowest_path_found": [{"point": "the reactants' complex", "molecules": "Si₂H₉N₂O₂⁺ + 2 F⁻ + 3 H₂O", "free_energy_at_25_C_kJ_per_mol": {"ωB97M-V": 29.9, "PBE0-D3(BJ)": 18.5, "r²SCAN-D4": 13.6, "LC-ωPBE-D3(BJ)": 26.9, "ωB97M-V in C-PCM": 35.5}, "energy_without_thermal_terms_by_ωB97M-V_kJ_per_mol": -54.7, "centre": "Si2", "centre's_charge": 1.88, "centre's_neighbours": [{"atoms": "Si2–O5", "group": "O(Si), which leaves", "length_ang": 1.622, "bond_order": 0.74, "charge": -1.01, "hydrogen_bonds_accepted": 0}, {"atoms": "Si2–N1", "group": "NH₃", "length_ang": 1.813, "bond_order": 0.57, "charge": -0.83, "hydrogen_bonds_accepted": 0, "angle_from_the_leaving_atom": 102}, {"atoms": "Si2–N3", "group": "NH₂", "length_ang": 1.701, "bond_order": 0.83, "charge": -1.03, "hydrogen_bonds_accepted": 1, "angle_from_the_leaving_atom": 113}, {"atoms": "Si2–O4", "group": "OH", "length_ang": 1.604, "bond_order": 0.86, "charge": -0.95, "hydrogen_bonds_accepted": 0, "angle_from_the_leaving_atom": 115}]}, {"point": "saddle 1", "what": "Between the two ends of its descents, Si2–F7 forms.", "unstable_mode_per_cm": "90i", "that_mode_mostly_changes": ["Si2–F7"], "free_energy_at_25_C_kJ_per_mol": {"ωB97M-V": 46.2, "PBE0-D3(BJ)": 44.8, "r²SCAN-D4": 34.8, "LC-ωPBE-D3(BJ)": 47.7, "ωB97M-V in C-PCM": 57.3}, "energy_without_thermal_terms_by_ωB97M-V_kJ_per_mol": -38.4, "centre": "Si2", "centre's_charge": 1.87, "centre's_neighbours": [{"atoms": "Si2–O5", "group": "O(Si), which leaves", "length_ang": 1.633, "bond_order": 0.72, "charge": -1.02, "hydrogen_bonds_accepted": 0}, {"atoms": "Si2–N1", "group": "NH₃", "length_ang": 1.82, "bond_order": 0.57, "charge": -0.81, "hydrogen_bonds_accepted": 0, "angle_from_the_leaving_atom": 102}, {"atoms": "Si2–N3", "group": "NH₂", "length_ang": 1.7, "bond_order": 0.83, "charge": -1.02, "hydrogen_bonds_accepted": 1, "angle_from_the_leaving_atom": 104}, {"atoms": "Si2–O4", "group": "OH", "length_ang": 1.639, "bond_order": 0.77, "charge": -0.91, "hydrogen_bonds_accepted": 0, "angle_from_the_leaving_atom": 105}, {"atoms": "Si2–F7", "group": "F", "length_ang": 2.506, "bond_order": 0.12, "charge": -0.71, "hydrogen_bonds_accepted": 2, "angle_from_the_leaving_atom": 175}], "other_imaginary_modes_counted_as_real_per_cm": ["52i"]}, {"point": "intermediate 1", "what": "an adduct", "molecules": "Si₂H₉N₂O₂F + F⁻ + 3 H₂O", "free_energy_at_25_C_kJ_per_mol": {"ωB97M-V": -22.5, "PBE0-D3(BJ)": -20.7, "r²SCAN-D4": -31.4, "LC-ωPBE-D3(BJ)": -19.0, "ωB97M-V in C-PCM": -15.3}, "energy_without_thermal_terms_by_ωB97M-V_kJ_per_mol": -113.5, "centre": "Si2", "centre's_charge": 1.85, "centre's_neighbours": [{"atoms": "Si2–O5", "group": "O(Si), which leaves", "length_ang": 1.67, "bond_order": 0.66, "charge": -1.03, "hydrogen_bonds_accepted": 0}, {"atoms": "Si2–N1", "group": "NH₃", "length_ang": 1.955, "bond_order": 0.44, "charge": -0.78, "hydrogen_bonds_accepted": 0, "angle_from_the_leaving_atom": 88}, {"atoms": "Si2–N3", "group": "NH₂", "length_ang": 1.731, "bond_order": 0.77, "charge": -1.02, "hydrogen_bonds_accepted": 1, "angle_from_the_leaving_atom": 122}, {"atoms": "Si2–O4", "group": "OH", "length_ang": 1.683, "bond_order": 0.69, "charge": -0.89, "hydrogen_bonds_accepted": 1, "angle_from_the_leaving_atom": 116}, {"atoms": "Si2–F7", "group": "F", "length_ang": 1.722, "bond_order": 0.49, "charge": -0.64, "hydrogen_bonds_accepted": 0, "angle_from_the_leaving_atom": 93}], "imaginary_modes_counted_as_real_per_cm": ["21i"]}, {"point": "saddle 2", "what": "Between the two ends of its descents, Si2–O11 forms.", "unstable_mode_per_cm": "85i", "that_mode_mostly_changes": ["Si2–O11"], "free_energy_at_25_C_kJ_per_mol": {"ωB97M-V": 48.9, "PBE0-D3(BJ)": 54.4, "r²SCAN-D4": 40.7, "LC-ωPBE-D3(BJ)": 56.0, "ωB97M-V in C-PCM": 50.9}, "energy_without_thermal_terms_by_ωB97M-V_kJ_per_mol": -48.3, "centre": "Si2", "centre's_charge": 1.84, "centre's_neighbours": [{"atoms": "Si2–O5", "group": "O(Si), which leaves", "length_ang": 1.705, "bond_order": 0.61, "charge": -1.03, "hydrogen_bonds_accepted": 0}, {"atoms": "Si2–N1", "group": "NH₃", "length_ang": 1.951, "bond_order": 0.46, "charge": -0.76, "hydrogen_bonds_accepted": 0, "angle_from_the_leaving_atom": 87}, {"atoms": "Si2–N3", "group": "NH₂", "length_ang": 1.796, "bond_order": 0.68, "charge": -0.99, "hydrogen_bonds_accepted": 1, "angle_from_the_leaving_atom": 93}, {"atoms": "Si2–O4", "group": "OH", "length_ang": 1.715, "bond_order": 0.65, "charge": -0.94, "hydrogen_bonds_accepted": 0, "angle_from_the_leaving_atom": 160}, {"atoms": "Si2–F8", "group": "F", "length_ang": 1.672, "bond_order": 0.54, "charge": -0.63, "hydrogen_bonds_accepted": 0, "angle_from_the_leaving_atom": 98}, {"atoms": "Si2–O11", "group": "OH₂", "length_ang": 2.52, "bond_order": 0.13, "charge": -0.78, "hydrogen_bonds_accepted": 0, "angle_from_the_leaving_atom": 78}]}, {"point": "intermediate 2", "what": "an adduct", "molecules": "Si₂H₁₁N₂O₃F + F⁻ + 2 H₂O", "free_energy_at_25_C_kJ_per_mol": {"ωB97M-V": 34.5, "PBE0-D3(BJ)": 36.4, "r²SCAN-D4": 22.6, "LC-ωPBE-D3(BJ)": 36.9, "ωB97M-V in C-PCM": 36.5}, "energy_without_thermal_terms_by_ωB97M-V_kJ_per_mol": -59.1, "centre": "Si2", "centre's_charge": 1.82, "centre's_neighbours": [{"atoms": "Si2–O5", "group": "O(Si), which leaves", "length_ang": 1.74, "bond_order": 0.56, "charge": -1.04, "hydrogen_bonds_accepted": 0}, {"atoms": "Si2–N1", "group": "NH₃", "length_ang": 1.983, "bond_order": 0.43, "charge": -0.76, "hydrogen_bonds_accepted": 0, "angle_from_the_leaving_atom": 89}, {"atoms": "Si2–N3", "group": "NH₂", "length_ang": 1.822, "bond_order": 0.63, "charge": -0.98, "hydrogen_bonds_accepted": 1, "angle_from_the_leaving_atom": 94}, {"atoms": "Si2–O4", "group": "OH", "length_ang": 1.736, "bond_order": 0.6, "charge": -0.96, "hydrogen_bonds_accepted": 0, "angle_from_the_leaving_atom": 94}, {"atoms": "Si2–F8", "group": "F", "length_ang": 1.71, "bond_order": 0.49, "charge": -0.66, "hydrogen_bonds_accepted": 0, "angle_from_the_leaving_atom": 172}, {"atoms": "Si2–O11", "group": "OH₂", "length_ang": 1.976, "bond_order": 0.36, "charge": -0.72, "hydrogen_bonds_accepted": 0, "angle_from_the_leaving_atom": 87}], "imaginary_modes_counted_as_real_per_cm": ["4i"]}, {"point": "saddle 3", "what": "Between the two ends of its descents, H15 moves from O11 to O9 and H22 moves from O9 to N3.", "unstable_mode_per_cm": "985i", "that_mode_mostly_changes": ["N3–H22", "O9–H22"], "free_energy_at_25_C_kJ_per_mol": {"ωB97M-V": 38.7, "PBE0-D3(BJ)": 34.8, "r²SCAN-D4": 18.5, "LC-ωPBE-D3(BJ)": 36.6, "ωB97M-V in C-PCM": 42.3}, "energy_without_thermal_terms_by_ωB97M-V_kJ_per_mol": -51.1, "centre": "Si2", "centre's_charge": 1.82, "centre's_neighbours": [{"atoms": "Si2–O5", "group": "O(Si), which leaves", "length_ang": 1.738, "bond_order": 0.56, "charge": -1.05, "hydrogen_bonds_accepted": 0}, {"atoms": "Si2–N1", "group": "NH₃", "length_ang": 1.971, "bond_order": 0.44, "charge": -0.76, "hydrogen_bonds_accepted": 0, "angle_from_the_leaving_atom": 90}, {"atoms": "Si2–N3", "group": "NH₂", "length_ang": 1.856, "bond_order": 0.57, "charge": -0.9, "hydrogen_bonds_accepted": 1, "angle_from_the_leaving_atom": 94}, {"atoms": "Si2–O4", "group": "OH", "length_ang": 1.732, "bond_order": 0.61, "charge": -0.96, "hydrogen_bonds_accepted": 0, "angle_from_the_leaving_atom": 93}, {"atoms": "Si2–F8", "group": "F", "length_ang": 1.709, "bond_order": 0.49, "charge": -0.66, "hydrogen_bonds_accepted": 0, "angle_from_the_leaving_atom": 174}, {"atoms": "Si2–O11", "group": "OH₂", "length_ang": 1.925, "bond_order": 0.4, "charge": -0.73, "hydrogen_bonds_accepted": 0, "angle_from_the_leaving_atom": 88}], "other_changing_bonds": [{"atoms": "N3–H22", "length_ang": 1.333, "bond_order": 0.41}, {"atoms": "O9–H22", "length_ang": 1.187, "bond_order": 0.46}]}, {"point": "intermediate 3", "what": "an adduct", "molecules": "Si₂H₁₁N₂O₃F + F⁻ + 2 H₂O", "free_energy_at_25_C_kJ_per_mol": {"ωB97M-V": -30.5, "PBE0-D3(BJ)": -21.8, "r²SCAN-D4": -40.0, "LC-ωPBE-D3(BJ)": -26.7, "ωB97M-V in C-PCM": -21.5}, "energy_without_thermal_terms_by_ωB97M-V_kJ_per_mol": -143.7, "centre": "Si2", "centre's_charge": 1.82, "centre's_neighbours": [{"atoms": "Si2–O5", "group": "O(Si), which leaves", "length_ang": 1.775, "bond_order": 0.53, "charge": -1.02, "hydrogen_bonds_accepted": 1}, {"atoms": "Si2–N1", "group": "NH₃", "length_ang": 1.964, "bond_order": 0.44, "charge": -0.76, "hydrogen_bonds_accepted": 0, "angle_from_the_leaving_atom": 86}, {"atoms": "Si2–N3", "group": "NH₃", "length_ang": 1.95, "bond_order": 0.44, "charge": -0.77, "hydrogen_bonds_accepted": 0, "angle_from_the_leaving_atom": 86}, {"atoms": "Si2–O4", "group": "OH", "length_ang": 1.737, "bond_order": 0.61, "charge": -0.95, "hydrogen_bonds_accepted": 0, "angle_from_the_leaving_atom": 96}, {"atoms": "Si2–F8", "group": "F", "length_ang": 1.718, "bond_order": 0.49, "charge": -0.64, "hydrogen_bonds_accepted": 0, "angle_from_the_leaving_atom": 91}, {"atoms": "Si2–O11", "group": "OH", "length_ang": 1.766, "bond_order": 0.57, "charge": -0.92, "hydrogen_bonds_accepted": 1, "angle_from_the_leaving_atom": 168}]}, {"point": "saddle 4", "what": "Between the two ends of its descents, Si2–O5 breaks.", "unstable_mode_per_cm": "134i", "that_mode_mostly_changes": ["Si2–O5"], "free_energy_at_25_C_kJ_per_mol": {"ωB97M-V": 41.7, "PBE0-D3(BJ)": 44.0, "r²SCAN-D4": 26.9, "LC-ωPBE-D3(BJ)": 46.7, "ωB97M-V in C-PCM": 50.4}, "energy_without_thermal_terms_by_ωB97M-V_kJ_per_mol": -66.0, "centre": "Si2", "centre's_charge": 1.88, "centre's_neighbours": [{"atoms": "Si2–O5", "group": "O(Si), which leaves", "length_ang": 2.751, "bond_order": 0.09, "charge": -1.11, "hydrogen_bonds_accepted": 1}, {"atoms": "Si2–N1", "group": "NH₃", "length_ang": 1.879, "bond_order": 0.52, "charge": -0.79, "hydrogen_bonds_accepted": 0, "angle_from_the_leaving_atom": 66}, {"atoms": "Si2–N3", "group": "NH₃", "length_ang": 1.901, "bond_order": 0.49, "charge": -0.77, "hydrogen_bonds_accepted": 0, "angle_from_the_leaving_atom": 74}, {"atoms": "Si2–O4", "group": "OH", "length_ang": 1.677, "bond_order": 0.72, "charge": -0.9, "hydrogen_bonds_accepted": 0, "angle_from_the_leaving_atom": 82}, {"atoms": "Si2–F8", "group": "F", "length_ang": 1.691, "bond_order": 0.54, "charge": -0.63, "hydrogen_bonds_accepted": 0, "angle_from_the_leaving_atom": 94}, {"atoms": "Si2–O11", "group": "OH", "length_ang": 1.675, "bond_order": 0.68, "charge": -0.9, "hydrogen_bonds_accepted": 1, "angle_from_the_leaving_atom": 161}]}, {"point": "the products' complex", "molecules": "SiH₈N₂O₂F⁺ + SiH₃O⁻ + F⁻ + 2 H₂O", "free_energy_at_25_C_kJ_per_mol": {"ωB97M-V": -14.8, "PBE0-D3(BJ)": -20.5, "r²SCAN-D4": -36.2, "LC-ωPBE-D3(BJ)": -12.6, "ωB97M-V in C-PCM": -8.1}, "energy_without_thermal_terms_by_ωB97M-V_kJ_per_mol": -107.0, "centre": "Si2", "centre's_charge": 1.89, "centre's_neighbours": [{"atoms": "Si2–O5", "group": "O(Si), which leaves", "length_ang": 3.494, "bond_order": 0, "charge": -1.07, "hydrogen_bonds_accepted": 3}, {"atoms": "Si2–N1", "group": "NH₃", "length_ang": 1.948, "bond_order": 0.48, "charge": -0.78, "hydrogen_bonds_accepted": 0}, {"atoms": "Si2–N3", "group": "NH₃", "length_ang": 1.948, "bond_order": 0.45, "charge": -0.76, "hydrogen_bonds_accepted": 0}, {"atoms": "Si2–O4", "group": "OH", "length_ang": 1.64, "bond_order": 0.77, "charge": -0.96, "hydrogen_bonds_accepted": 0}, {"atoms": "Si2–F8", "group": "F", "length_ang": 1.647, "bond_order": 0.57, "charge": -0.61, "hydrogen_bonds_accepted": 0}, {"atoms": "Si2–O11", "group": "OH", "length_ang": 1.638, "bond_order": 0.78, "charge": -0.96, "hydrogen_bonds_accepted": 0}]}], "another_path": {"mechanism": "associative: the centre takes a new group, and the bond breaks afterwards", "points": ["the reactants' complex", "saddle 1", "intermediate 1", {"point": "saddle 5", "what": "Between the two ends of its descents, H14 moves from O9 to F7 and H22 moves from N3 to O9.", "unstable_mode_per_cm": "401i", "that_mode_mostly_changes": ["N3–H22", "O9–H22"], "free_energy_at_25_C_kJ_per_mol": {"ωB97M-V": 45.3, "PBE0-D3(BJ)": 34.9, "r²SCAN-D4": 23.3, "LC-ωPBE-D3(BJ)": 44.5, "ωB97M-V in C-PCM": 44.7}, "energy_without_thermal_terms_by_ωB97M-V_kJ_per_mol": -42.8, "centre": "Si2", "centre's_charge": 1.84, "centre's_neighbours": [{"atoms": "Si2–O5", "group": "O(Si), which leaves", "length_ang": 1.765, "bond_order": 0.52, "charge": -1.03, "hydrogen_bonds_accepted": 1}, {"atoms": "Si2–N1", "group": "NH₂", "length_ang": 1.754, "bond_order": 0.73, "charge": -1.0, "hydrogen_bonds_accepted": 1, "angle_from_the_leaving_atom": 91}, {"atoms": "Si2–N3", "group": "NH₂", "length_ang": 1.793, "bond_order": 0.64, "charge": -0.94, "hydrogen_bonds_accepted": 1, "angle_from_the_leaving_atom": 91}, {"atoms": "Si2–O4", "group": "OH", "length_ang": 1.688, "bond_order": 0.69, "charge": -0.91, "hydrogen_bonds_accepted": 0, "angle_from_the_leaving_atom": 91}, {"atoms": "Si2–F8", "group": "F", "length_ang": 1.755, "bond_order": 0.46, "charge": -0.68, "hydrogen_bonds_accepted": 0, "angle_from_the_leaving_atom": 178}], "other_changing_bonds": [{"atoms": "N3–H22", "length_ang": 1.429, "bond_order": 0.32}, {"atoms": "F7–H14", "length_ang": 1.303, "bond_order": 0.28}, {"atoms": "O9–H14", "length_ang": 1.086, "bond_order": 0.56}, {"atoms": "O9–H22", "length_ang": 1.12, "bond_order": 0.53}]}, {"point": "intermediate 4", "what": "an adduct", "molecules": "Si₂H₈N₂O₂F⁻ + HF + 3 H₂O", "free_energy_at_25_C_kJ_per_mol": {"ωB97M-V": 39.8, "PBE0-D3(BJ)": 31.5, "r²SCAN-D4": 20.7, "LC-ωPBE-D3(BJ)": 41.1, "ωB97M-V in C-PCM": 38.0}, "energy_without_thermal_terms_by_ωB97M-V_kJ_per_mol": -46.6, "centre": "Si2", "centre's_charge": 1.83, "centre's_neighbours": [{"atoms": "Si2–O5", "group": "O(Si), which leaves", "length_ang": 1.773, "bond_order": 0.51, "charge": -1.03, "hydrogen_bonds_accepted": 1}, {"atoms": "Si2–N1", "group": "NH₂", "length_ang": 1.76, "bond_order": 0.72, "charge": -1.0, "hydrogen_bonds_accepted": 1, "angle_from_the_leaving_atom": 91}, {"atoms": "Si2–N3", "group": "NH₂", "length_ang": 1.772, "bond_order": 0.69, "charge": -0.98, "hydrogen_bonds_accepted": 1, "angle_from_the_leaving_atom": 91}, {"atoms": "Si2–O4", "group": "OH", "length_ang": 1.693, "bond_order": 0.68, "charge": -0.91, "hydrogen_bonds_accepted": 0, "angle_from_the_leaving_atom": 91}, {"atoms": "Si2–F8", "group": "F", "length_ang": 1.759, "bond_order": 0.45, "charge": -0.68, "hydrogen_bonds_accepted": 0, "angle_from_the_leaving_atom": 179}]}, {"point": "saddle 6", "what": "Between the two ends of its descents, H14 moves from F7 to O5.", "unstable_mode_per_cm": "83i", "that_mode_mostly_changes": ["F7–H14", "O5–H14"], "free_energy_at_25_C_kJ_per_mol": {"ωB97M-V": 42.2, "PBE0-D3(BJ)": 42.1, "r²SCAN-D4": 31.9, "LC-ωPBE-D3(BJ)": 46.9, "ωB97M-V in C-PCM": 45.5}, "energy_without_thermal_terms_by_ωB97M-V_kJ_per_mol": -39.1, "centre": "Si2", "centre's_charge": 1.83, "centre's_neighbours": [{"atoms": "Si2–O5", "group": "OH(Si), which leaves", "length_ang": 1.885, "bond_order": 0.4, "charge": -0.92, "hydrogen_bonds_accepted": 0}, {"atoms": "Si2–N1", "group": "NH₂", "length_ang": 1.748, "bond_order": 0.74, "charge": -1.01, "hydrogen_bonds_accepted": 1, "angle_from_the_leaving_atom": 88}, {"atoms": "Si2–N3", "group": "NH₂", "length_ang": 1.743, "bond_order": 0.75, "charge": -1.01, "hydrogen_bonds_accepted": 1, "angle_from_the_leaving_atom": 89}, {"atoms": "Si2–O4", "group": "OH", "length_ang": 1.683, "bond_order": 0.68, "charge": -0.9, "hydrogen_bonds_accepted": 0, "angle_from_the_leaving_atom": 86}, {"atoms": "Si2–F8", "group": "F", "length_ang": 1.722, "bond_order": 0.49, "charge": -0.66, "hydrogen_bonds_accepted": 0, "angle_from_the_leaving_atom": 179}], "other_changing_bonds": [{"atoms": "O5–H14", "length_ang": 1.193, "bond_order": 0.43}, {"atoms": "F7–H14", "length_ang": 1.156, "bond_order": 0.39}]}, {"point": "intermediate 5", "what": "an adduct", "molecules": "Si₂H₉N₂O₂F + F⁻ + 3 H₂O", "free_energy_at_25_C_kJ_per_mol": {"ωB97M-V": 40.5, "PBE0-D3(BJ)": 41.4, "r²SCAN-D4": 30.2, "LC-ωPBE-D3(BJ)": 45.3, "ωB97M-V in C-PCM": 42.6}, "energy_without_thermal_terms_by_ωB97M-V_kJ_per_mol": -42.6, "centre": "Si2", "centre's_charge": 1.83, "centre's_neighbours": [{"atoms": "Si2–O5", "group": "OH(Si), which leaves", "length_ang": 1.899, "bond_order": 0.39, "charge": -0.9, "hydrogen_bonds_accepted": 0}, {"atoms": "Si2–N1", "group": "NH₂", "length_ang": 1.747, "bond_order": 0.73, "charge": -1.01, "hydrogen_bonds_accepted": 1, "angle_from_the_leaving_atom": 88}, {"atoms": "Si2–N3", "group": "NH₂", "length_ang": 1.741, "bond_order": 0.75, "charge": -1.02, "hydrogen_bonds_accepted": 1, "angle_from_the_leaving_atom": 89}, {"atoms": "Si2–O4", "group": "OH", "length_ang": 1.68, "bond_order": 0.69, "charge": -0.9, "hydrogen_bonds_accepted": 0, "angle_from_the_leaving_atom": 85}, {"atoms": "Si2–F8", "group": "F", "length_ang": 1.716, "bond_order": 0.49, "charge": -0.66, "hydrogen_bonds_accepted": 0, "angle_from_the_leaving_atom": 178}], "imaginary_modes_counted_as_real_per_cm": ["33i"]}, {"point": "saddle 7", "what": "Between the two ends of its descents, Si2–O5 breaks.", "unstable_mode_per_cm": "138i", "that_mode_mostly_changes": ["Si2–O5"], "free_energy_at_25_C_kJ_per_mol": {"ωB97M-V": 53.9, "PBE0-D3(BJ)": 57.6, "r²SCAN-D4": 47.6, "LC-ωPBE-D3(BJ)": 62.6, "ωB97M-V in C-PCM": 57.3}, "energy_without_thermal_terms_by_ωB97M-V_kJ_per_mol": -31.3, "centre": "Si2", "centre's_charge": 1.87, "centre's_neighbours": [{"atoms": "Si2–O5", "group": "OH(Si), which leaves", "length_ang": 2.376, "bond_order": 0.16, "charge": -0.9, "hydrogen_bonds_accepted": 0}, {"atoms": "Si2–N1", "group": "NH₂", "length_ang": 1.72, "bond_order": 0.78, "charge": -1.02, "hydrogen_bonds_accepted": 1, "angle_from_the_leaving_atom": 81}, {"atoms": "Si2–N3", "group": "NH₂", "length_ang": 1.722, "bond_order": 0.78, "charge": -1.03, "hydrogen_bonds_accepted": 1, "angle_from_the_leaving_atom": 81}, {"atoms": "Si2–O4", "group": "OH", "length_ang": 1.656, "bond_order": 0.72, "charge": -0.9, "hydrogen_bonds_accepted": 0, "angle_from_the_leaving_atom": 79}, {"atoms": "Si2–F8", "group": "F", "length_ang": 1.655, "bond_order": 0.57, "charge": -0.62, "hydrogen_bonds_accepted": 0, "angle_from_the_leaving_atom": 180}]}, "the products' complex"]}, "a_third_path": {"mechanism": "associative: the centre takes a new group, and the bond breaks afterwards", "points": ["the reactants' complex", "saddle 1", "intermediate 1", "saddle 5", "intermediate 4", {"point": "saddle 8", "what": "Between the two ends of its descents, Si2–O5 breaks and H14 moves from F7 to O5.", "unstable_mode_per_cm": "159i", "that_mode_mostly_changes": ["Si2–O5"], "free_energy_at_25_C_kJ_per_mol": {"ωB97M-V": 55.6, "PBE0-D3(BJ)": 56.4, "r²SCAN-D4": 46.6, "LC-ωPBE-D3(BJ)": 64.5, "ωB97M-V in C-PCM": 56.3}, "energy_without_thermal_terms_by_ωB97M-V_kJ_per_mol": -33.7, "centre": "Si2", "centre's_charge": 1.87, "centre's_neighbours": [{"atoms": "Si2–O5", "group": "OH(Si), which leaves", "length_ang": 2.326, "bond_order": 0.18, "charge": -0.9, "hydrogen_bonds_accepted": 0}, {"atoms": "Si2–N1", "group": "NH₂", "length_ang": 1.723, "bond_order": 0.78, "charge": -1.02, "hydrogen_bonds_accepted": 1, "angle_from_the_leaving_atom": 81}, {"atoms": "Si2–N3", "group": "NH₂", "length_ang": 1.721, "bond_order": 0.78, "charge": -1.02, "hydrogen_bonds_accepted": 1, "angle_from_the_leaving_atom": 82}, {"atoms": "Si2–O4", "group": "OH", "length_ang": 1.658, "bond_order": 0.71, "charge": -0.9, "hydrogen_bonds_accepted": 0, "angle_from_the_leaving_atom": 81}, {"atoms": "Si2–F8", "group": "F", "length_ang": 1.659, "bond_order": 0.56, "charge": -0.62, "hydrogen_bonds_accepted": 0, "angle_from_the_leaving_atom": 178}], "other_changing_bonds": [{"atoms": "O5–H14", "length_ang": 1.037, "bond_order": 0.63}, {"atoms": "F7–H14", "length_ang": 1.423, "bond_order": 0.2}]}, "the products' complex"]}, "net_reaction": {"about": "That bond's reaction with the neutral reagent, between separate molecules in the continuum with no explicit water, each at 1 mol/L but for water, which is pure. Against eight measured equilibria, ωB97M-V's net reactions are 28 kJ/mol (109%) too favourable for the four in which HF replaces a borate's OH, and 6 (47%) off on average for the rest. Against the NBS tables (Wagman et al., J. Phys. Chem. Ref. Data 11, Suppl. 2, 1982), ωB97M-V in SMD hydrates a lone HF 14 kJ/mol (43%) too weakly, and a water 4 kJ/mol (16%) too strongly, which by itself makes the side with HF too high.", "smiles": "F + N[Si](N)(O)O[SiH3] >> N[Si](N)(O)F + O[SiH3]", "free_energy_at_25_C_kJ_per_mol": {"ωB97M-V": -36.8, "PBE0-D3(BJ)": -34.5, "r²SCAN-D4": -38.9, "LC-ωPBE-D3(BJ)": -34.2, "CCSD(T)": -34.3, "ωB97M-V in C-PCM": -33.5}, "energy_without_thermal_terms_by_ωB97M-V_kJ_per_mol": -30.0}, "starts_in_the_search": 8981, "series": ["Si–OSiH₃, with OH or NH₂ on the centre, in which what changes is the number of NH₂ groups on the centre", "Si(NH₂)₂(OH)–OSiH₃ with each etchant"], "structures_ang": {"the separate cluster": ["N 0.724 0.107 1.628", "Si -0.572 0.125 0.525", "N -0.948 1.754 0.217", "O -1.983 -0.631 0.955", "O -0.111 -0.798 -0.753", "Si 1.092 -1.103 -1.828", "H 1.263 -0.742 1.788", "H 0.705 0.691 2.461", "H -1.824 2.013 -0.232", "H -0.217 2.435 0.027", "H -2.483 -0.242 1.688", "H 0.589 -2.088 -2.815", "H 2.276 -1.665 -1.131", "H 1.488 0.143 -2.530"], "the reactants' complex": ["N 0.666 0.698 -0.642", "Si -0.992 0.508 0.066", "N -1.472 2.019 0.681", "O -0.899 -0.555 1.263", "O -1.866 0.026 -1.213", "Si -2.454 -1.144 -2.215", "F 0.568 -2.517 1.048", "F 2.456 1.235 1.176", "O 1.344 -1.982 -1.374", "O 2.689 -1.228 2.122", "O 0.927 3.237 1.954", "H 0.709 1.413 -1.378", "H 0.969 -0.205 -1.075", "H -1.834 2.717 0.030", "H -2.046 2.011 1.525", "H -0.311 -1.402 1.190", "H -3.753 -0.681 -2.751", "H -2.635 -2.406 -1.458", "H -1.499 -1.361 -3.327", "H 1.409 0.947 0.092", "H 0.793 -2.455 -2.014", "H 1.047 -2.300 -0.477", "H 1.925 -1.715 1.736", "H 2.601 -0.303 1.778", "H 1.567 2.516 1.718", "H 0.091 2.928 1.544"], "saddle 1": ["N -0.970 -1.063 -0.633", "Si 0.464 0.048 -0.780", "N 0.584 1.141 0.517", "O 1.737 -0.833 -1.318", "O 0.042 0.978 -2.054", "Si 0.189 1.257 -3.669", "F 1.011 -1.532 1.086", "F -2.834 -0.476 1.079", "O -1.007 -1.368 2.833", "O -2.110 2.035 1.288", "O 2.967 -0.739 2.608", "H -0.657 -1.974 -0.278", "H -1.417 -1.222 -1.543", "H 0.931 2.071 0.282", "H 0.996 0.810 1.386", "H 2.035 -1.454 -0.628", "H -0.183 0.040 -4.432", "H -0.726 2.366 -4.022", "H 1.585 1.635 -3.995", "H -1.747 -0.747 0.047", "H -0.236 -1.447 2.220", "H -1.735 -1.041 2.252", "H -2.502 1.124 1.245", "H -1.174 1.852 1.058", "H 2.544 -0.413 3.416", "H 2.212 -1.049 2.035"], "intermediate 1": ["N -0.776 0.503 0.286", "Si 0.100 -0.504 -1.141", "N 0.131 -1.902 -0.122", "O 1.296 0.679 -1.090", "O -1.211 -0.163 -2.117", "Si -1.615 -0.522 -3.670", "F 0.931 -1.346 -2.393", "F 0.720 0.809 2.676", "O 2.020 2.407 1.018", "O 2.092 -1.345 1.965", "O -1.496 0.965 4.019", "H -1.688 0.106 0.530", "H -0.959 1.465 -0.015", "H 0.337 -2.799 -0.557", "H -0.568 -2.022 0.608", "H 2.022 0.522 -1.710", "H -2.954 0.067 -3.921", "H -1.690 -1.988 -3.888", "H -0.649 0.062 -4.633", "H -0.225 0.569 1.165", "H 1.829 1.884 0.211", "H 1.567 1.878 1.721", "H 1.621 -0.541 2.299", "H 1.533 -1.617 1.202", "H -0.638 0.929 3.514", "H -1.731 1.904 4.043"], "saddle 2": ["N 0.035 1.864 -0.919", "Si 1.295 0.485 -0.356", "N 2.202 -0.857 0.419", "O 1.509 1.518 0.997", "O 0.525 -0.557 -1.465", "Si -0.609 -1.722 -1.517", "F -2.039 1.927 0.946", "F 2.446 1.105 -1.397", "O 0.977 -1.626 2.742", "O -3.692 1.271 -0.933", "O -0.722 -0.273 0.950", "H -0.778 1.945 -0.274", "H 0.489 2.782 -0.925", "H 3.108 -0.576 0.798", "H -0.357 -0.607 1.792", "H 1.925 1.095 1.760", "H -0.462 -2.400 -2.836", "H -1.996 -1.188 -1.465", "H -0.446 -2.761 -0.469", "H 2.373 -1.650 -0.199", "H 0.735 -2.563 2.690", "H 1.455 -1.427 1.872", "H -3.325 0.446 -1.284", "H -3.065 1.524 -0.195", "H -0.324 1.698 -1.861", "H -1.261 0.546 1.129"], "intermediate 2": ["N -0.057 1.875 -0.821", "Si 1.182 0.477 -0.153", "N 2.130 -0.813 0.715", "O 2.427 1.120 -1.178", "O 0.577 -0.608 -1.371", "Si -0.611 -1.717 -1.434", "F -1.975 1.825 1.304", "F 1.557 1.614 1.068", "O 0.716 -1.663 2.786", "O -3.747 1.164 -0.500", "O -0.394 -0.015 0.933", "H -0.827 2.101 -0.173", "H 0.468 2.737 -0.982", "H 2.996 -0.433 1.099", "H -0.180 -0.563 1.727", "H 2.516 0.600 -1.988", "H -0.478 -2.450 -2.722", "H -1.970 -1.109 -1.415", "H -0.539 -2.719 -0.337", "H 2.408 -1.564 0.082", "H 0.413 -2.570 2.628", "H 1.355 -1.445 2.001", "H -3.341 0.403 -0.942", "H -3.087 1.419 0.201", "H -0.475 1.611 -1.716", "H -1.065 0.724 1.187"], "saddle 3": ["N -0.061 1.868 -0.826", "Si 1.144 0.474 -0.128", "N 2.109 -0.829 0.775", "O 2.434 1.077 -1.115", "O 0.589 -0.629 -1.351", "Si -0.614 -1.720 -1.451", "F -1.951 1.825 1.322", "F 1.530 1.605 1.094", "O 0.685 -1.580 2.697", "O -3.737 1.138 -0.458", "O -0.388 -0.024 0.926", "H -0.828 2.109 -0.177", "H 0.472 2.724 -0.998", "H 2.983 -0.443 1.136", "H -0.157 -0.606 1.718", "H 2.509 0.576 -1.938", "H -0.462 -2.445 -2.741", "H -1.964 -1.091 -1.455", "H -0.579 -2.729 -0.359", "H 2.375 -1.596 0.153", "H 0.404 -2.497 2.562", "H 1.433 -1.319 1.814", "H -3.319 0.390 -0.910", "H -3.073 1.405 0.235", "H -0.484 1.598 -1.717", "H -1.050 0.719 1.193"], "intermediate 3": ["N 1.340 -0.352 0.586", "Si -0.527 -0.825 0.206", "N -0.542 0.188 -1.460", "O -2.162 -1.284 -0.162", "O -0.941 0.711 0.992", "Si -1.667 1.007 2.421", "F 2.039 1.203 -1.618", "F -0.540 -1.648 1.715", "O 0.703 2.891 0.024", "O 2.244 -1.376 -2.465", "O 0.203 -2.179 -0.661", "H 1.915 -1.194 0.667", "H 1.414 0.153 1.471", "H 0.367 0.640 -1.679", "H -1.249 0.926 -1.424", "H -2.563 -1.807 0.544", "H -2.898 0.197 2.619", "H -0.767 0.760 3.581", "H -2.052 2.444 2.452", "H -0.775 -0.417 -2.250", "H 1.261 2.377 -0.608", "H 0.098 2.218 0.398", "H 1.539 -1.739 -1.882", "H 2.262 -0.416 -2.238", "H 1.772 0.244 -0.146", "H -0.475 -2.722 -1.085"], "saddle 4": ["N 1.262 -0.629 0.510", "Si -0.472 -1.192 0.056", "N -0.566 0.229 -1.204", "O -2.123 -0.987 0.258", "O -0.407 1.130 1.528", "Si -1.766 1.535 2.271", "F 2.079 0.860 -1.649", "F -0.371 -2.194 1.413", "O 1.226 2.768 0.137", "O 2.033 -1.504 -2.876", "O -0.146 -2.324 -1.135", "H 1.759 -0.127 -0.257", "H 1.844 -1.407 0.831", "H -1.218 0.015 -1.964", "H 0.351 0.497 -1.614", "H -2.499 -1.490 0.994", "H -2.853 1.992 1.343", "H -2.372 0.427 3.079", "H -1.589 2.669 3.240", "H -0.918 1.055 -0.709", "H 1.590 2.150 -0.536", "H 0.596 2.208 0.673", "H 1.300 -1.895 -2.361", "H 2.129 -0.601 -2.483", "H 1.129 0.045 1.280", "H 0.004 -3.229 -0.825"], "the products' complex": ["N 0.208 -0.998 -0.321", "Si -1.546 -0.723 0.483", "N -3.315 -0.638 1.296", "O -2.138 0.095 -0.809", "O 1.429 0.902 1.327", "Si 2.811 0.677 2.118", "F -0.389 0.749 -2.529", "F -1.728 -2.360 0.506", "O 1.052 -0.667 -4.169", "O 1.106 2.344 -0.948", "O -0.926 0.005 1.813", "H 0.225 -0.749 -1.318", "H 0.541 -1.960 -0.228", "H -4.036 -1.073 0.712", "H -3.348 -1.105 2.208", "H -1.494 0.366 -1.532", "H 3.920 1.538 1.597", "H 2.708 0.978 3.582", "H 3.312 -0.733 2.029", "H -3.608 0.332 1.452", "H 0.511 -0.110 -3.545", "H 1.972 -0.445 -3.964", "H 0.567 1.758 -1.530", "H 1.245 1.826 -0.111", "H 0.897 -0.376 0.154", "H 0.024 0.367 1.727"], "saddle 5": ["N 1.292 -0.646 -1.256", "Si -0.398 -0.195 -1.386", "N -1.556 -0.690 -0.111", "O -1.008 0.628 -2.729", "O -0.098 1.329 -0.547", "Si -0.510 2.871 -0.890", "F -0.327 -0.203 3.557", "F -0.706 -1.733 -2.171", "O -0.540 -1.899 1.890", "O 1.235 1.211 1.916", "O 1.899 -2.273 0.894", "H 1.950 0.126 -1.158", "H 1.631 -1.294 -1.966", "H -0.455 -1.149 2.670", "H -2.269 -1.340 -0.447", "H -1.306 0.038 -3.435", "H -1.977 3.044 -1.064", "H 0.166 3.390 -2.109", "H -0.086 3.719 0.255", "H -2.032 0.100 0.326", "H 0.397 -2.117 1.609", "H -0.975 -1.374 1.001", "H 0.650 0.714 2.537", "H 0.759 1.205 1.057", "H 1.705 -1.652 0.125", "H 2.560 -1.810 1.432"], "intermediate 4": ["N 1.269 -0.647 -1.245", "Si -0.425 -0.191 -1.387", "N -1.594 -0.679 -0.148", "O -0.976 0.647 -2.751", "O -0.122 1.336 -0.540", "Si -0.503 2.880 -0.903", "F -0.330 -0.279 3.574", "F -0.723 -1.724 -2.198", "O -0.519 -1.941 1.926", "O 1.238 1.215 1.885", "O 1.911 -2.260 0.891", "H 1.922 0.130 -1.148", "H 1.607 -1.282 -1.965", "H -0.433 -1.114 2.778", "H -2.299 -1.342 -0.469", "H -1.261 0.060 -3.465", "H -1.962 3.074 -1.124", "H 0.217 3.386 -2.102", "H -0.105 3.730 0.250", "H -2.062 0.097 0.320", "H 0.417 -2.139 1.627", "H -0.940 -1.460 1.104", "H 0.671 0.716 2.511", "H 0.743 1.211 1.035", "H 1.692 -1.641 0.123", "H 2.568 -1.782 1.420"], "saddle 6": ["N 1.011 -1.270 -1.373", "Si -0.506 -0.405 -1.308", "N -1.571 -0.573 0.062", "O -0.853 0.732 -2.500", "O 0.388 0.993 -0.414", "Si 0.504 2.581 -0.903", "F 1.266 0.539 1.716", "F -1.329 -1.669 -2.140", "O -0.801 -2.721 1.764", "O -0.923 1.573 2.972", "O 1.896 -2.093 1.182", "H 1.848 -0.699 -1.480", "H 1.047 -2.047 -2.031", "H 0.847 0.745 0.658", "H -2.494 -0.953 -0.142", "H -1.369 0.387 -3.242", "H 1.245 2.709 -2.178", "H 1.276 3.264 0.166", "H -0.824 3.226 -1.010", "H -1.657 0.217 0.698", "H 0.176 -2.665 1.689", "H -1.093 -1.973 1.179", "H -1.361 2.041 2.246", "H -0.121 1.183 2.559", "H 1.583 -1.920 0.253", "H 1.814 -1.203 1.580"], "intermediate 5": ["N 1.082 -0.966 -0.706", "Si -0.535 -0.578 -1.243", "N -1.908 -1.503 -0.705", "O -0.744 0.849 -2.105", "O -0.721 0.514 0.299", "Si -1.219 2.107 0.354", "F 0.142 -0.411 2.279", "F -0.353 -1.517 -2.668", "O -0.942 -2.891 1.628", "O 2.617 1.349 -0.701", "O 2.249 1.384 2.107", "H 1.513 -1.764 -1.171", "H 1.231 -1.051 0.298", "H -0.329 0.062 1.284", "H -2.347 -2.116 -1.390", "H -0.776 0.734 -3.065", "H -2.545 2.263 -0.284", "H -0.235 3.024 -0.259", "H -1.337 2.428 1.798", "H -2.621 -1.024 -0.159", "H -0.507 -2.109 2.023", "H -1.294 -2.530 0.777", "H 3.529 1.127 -0.939", "H 2.103 0.497 -0.814", "H 2.406 1.402 1.136", "H 1.541 0.718 2.227"], "saddle 7": ["N 0.579 -1.572 -0.404", "Si -0.850 -1.079 -1.224", "N -2.356 -1.068 -0.390", "O -0.587 0.080 -2.378", "O -0.529 0.842 0.137", "Si -0.328 2.372 -0.455", "F 0.487 0.038 2.246", "F -1.080 -2.410 -2.180", "O -1.646 -1.618 2.406", "O 2.919 -0.031 -0.977", "O 2.805 1.083 1.623", "H 0.697 -1.275 0.566", "H 0.786 -2.568 -0.478", "H -0.124 0.582 1.039", "H -3.088 -1.665 -0.774", "H -0.973 -0.095 -3.249", "H -1.533 2.755 -1.225", "H 0.872 2.500 -1.315", "H -0.175 3.299 0.698", "H -2.744 -0.167 -0.119", "H -1.944 -1.533 1.471", "H -0.851 -1.037 2.442", "H 2.107 -0.590 -0.908", "H 2.950 0.417 -0.103", "H 1.933 0.700 1.913", "H 2.674 2.042 1.635"], "saddle 8": ["N 1.229 -0.860 -1.353", "Si -0.410 -0.398 -1.620", "N -1.600 -0.625 -0.397", "O -0.690 0.883 -2.635", "O 0.219 1.344 -0.212", "Si 0.345 2.906 -0.744", "F 0.934 0.808 2.080", "F -0.850 -1.673 -2.584", "O -0.868 -2.538 1.583", "O -1.116 -0.287 3.364", "O 1.770 -1.613 1.361", "H 1.908 -0.109 -1.243", "H 1.592 -1.562 -1.998", "H 0.519 1.123 0.756", "H -2.476 -1.027 -0.732", "H -0.461 0.753 -3.567", "H -0.974 3.445 -1.148", "H 1.291 3.012 -1.881", "H 0.867 3.725 0.381", "H -1.797 0.163 0.215", "H 0.104 -2.383 1.603", "H -1.157 -1.930 0.856", "H -1.161 -1.131 2.869", "H -0.362 0.180 2.924", "H 1.609 -1.481 0.394", "H 1.533 -0.725 1.728"]}, "run_times": ["search by a learned potential (OrbMol-v2) plus a model of solvation (26 atoms): 1,019 s on 32 vCPUs (AMD EPYC).", "convergence of saddles, with the descents to their ends, by B3LYP-D4 in C-PCM water, in PySCF, 8 runs (26 atoms): 392 to 828 s each on 8 vCPUs (AMD EPYC).", "relaxation of the lowest candidates by B3LYP-D4 in C-PCM water, in PySCF, 7 runs (26 atoms): 291 to 645 s each on 8 vCPUs (AMD EPYC).", "vibrations by B3LYP-D4 in C-PCM water, in PySCF, 16 runs (14 to 26 atoms): 98 to 1,046 s each on 16 vCPUs (AMD EPYC, Intel Xeon).", "def2-TZVPD single points in PySCF, in four functionals in SMD water, and in ωB97M-V also in C-PCM and a vacuum, 21 runs (2 to 26 atoms): 11 to 1,043 s each on 4 vCPUs (AMD EPYC, Intel Xeon).", "search by a learned potential (OrbMol-v2) plus a model of solvation, 2 runs (12 to 14 atoms): 141 to 333 s each on 16 vCPUs (AMD EPYC).", "relaxation of the lowest candidates by B3LYP-D4 in C-PCM water, in PySCF, 5 runs (2 to 14 atoms): 12 to 174 s each on 4 vCPUs (AMD EPYC).", "vibrations by B3LYP-D4 in C-PCM water, in PySCF, 4 runs (2 to 12 atoms): 7 to 189 s each on 4 vCPUs (AMD EPYC).", "search by a learned potential (OrbMol-v2) plus a model of solvation, 3 runs (2 to 10 atoms): 11 to 41 s each on 4 vCPUs (AMD EPYC)."]}